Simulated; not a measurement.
{"formula": "YSnS", "space_group": "P4/nmm", "property": "orbital make-up of the electronic states", "method": {"name": "r²SCAN, with Löwdin's projections of the states", "program": "our DFT code", "known_error": "In our tests on 61 crystals, our DFT code and VASP agreed within 0.05 eV on a centre and 1 point on a share nine times in ten, but another choice of orbitals often changes a share by 10 to 60% of itself, and typically moves a centre by 0.1 eV, or by 0.3 for an early metal's d and 0.7 for a metal's p."}, "notes": ["Our DFT code projects the states on free atoms' orbitals, made orthogonal by Löwdin's method, and our own script averages over energy, so counts and shares are approximate.", "A shell's centre is the mean energy of the middle 80% of its filled states, over all its element's atoms, and its marks are the means around their 10% and 90% points. Its count includes its share of the bonds, so a formally empty shell has one too.", "Energies are from the Fermi level, and states are counted down to −17 eV. A shell may have gaps between its marks, so its centre is a mean and needn't be a level. Weight in a distant band can pull a mark far out, and the centre too.", "Densities of states are of both spins, and are converged to about 5%, except beside narrow peaks and in dips. Those at the Fermi level are averaged over about 0.1 eV, so beside a steep edge they take in its tail.", "The rest of the states lies in shells that aren't named, such as most elements' outer s, or in no orbital, as between the atoms. Most metals' empty p shells aren't projected on, so their neighbours' counts and shares take in part of that weight.", "The d shell of Y is wide enough to take in part of the neighbours' states, so its weight in the filled states and at the Fermi level can be too high.", "These states are calculated without spin–orbit coupling, which would split Sn 5p."], "structure": {"origin_choice": 2, "cell": {"a": 3.988, "c": 8.982}, "sites": [["Y", "2c", 0.25, 0.25, 0.3136], ["Sn", "2a", 0.75, 0.25, 0], ["S", "2c", 0.25, 0.25, 0.6222]], "relaxed_in": "r²SCAN", "starting_structure": "a calculated one from the Alexandria database"}, "values": {"filled_shells": {"Y 4d": {"electrons_per_atom": 1.8, "centre_eV": null, "lower_mark_eV": null, "upper_mark_eV": -0.5}, "Sn 5s": {"electrons_per_atom": 1.4, "centre_eV": -7.38, "lower_mark_eV": -10.5, "upper_mark_eV": -2.7}, "Sn 5p": {"electrons_per_atom": 2.8, "centre_eV": null, "lower_mark_eV": null, "upper_mark_eV": -0.6}, "S 3p": {"electrons_per_atom": 4.8, "centre_eV": -3.64, "lower_mark_eV": -4.9, "upper_mark_eV": -2.2}}, "states_at_the_fermi_level_per_eV_per_atom": 0.36, "mean_states_per_eV_per_atom_in_ranges_from_the_fermi_level": {"−1.5 to 0 eV": 0.42, "−0.3 to 0 eV": 0.32, "0 to 0.3 eV": 0.36, "0 to 1.5 eV": 0.2}, "shares_at_the_fermi_level_percent": {"Y 4d": 47, "Sn 5p": 41, "S 3p": 5, "Sn 5s": 3, "the rest": 3}, "states_at_the_fermi_level_per_eV_per_atom_of_its_element": {"Y 4d": 0.51, "Sn 5s": 0.038, "Sn 5p": 0.45, "S 3p": 0.057}}, "ground_state": {"method": "r²SCAN", "program": "our DFT code", "energy_above_hull_meV_per_atom": 79, "magnetic_order": "none"}, "notes_on_the_results": {"notes": ["Part of Y 4d lies far down, among the s bands, which pull its lower mark down to −10.4 eV, and can pull its centre too, which comes out at −3.50 eV, so neither is given as a value.", "Part of Sn 5p lies far down, among the s bands, which pull its lower mark down to −8.1 eV, and can pull its centre too, which comes out at −2.91 eV, so neither is given as a value.", "Within 1.5 eV of the Fermi level the density of states, per eV and atom and averaged over about 0.1 eV, is highest (0.60) at −1.05 eV. It stays above half of that from −1.68 to +0.28 eV, which reaches beyond those 1.5 eV. Within 1.5 eV of the Fermi level it is lowest (0.12) at +0.70 eV."]}, "run_times": {"this_property": ["Our DFT code, r²SCAN single point with density of states (6 atoms, 324 k-points, 2,312-point k-mesh for the density of states): 54 s on 4 vCPUs (Intel Xeon)."]}}